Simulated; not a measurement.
{"formula": "Cu2AuCl6", "space_group": "C2/c", "property": "Bader charges", "method": {"name": "r²SCAN+U+rVV10 (U = 3 eV on Cu), with Bader's analysis of the density", "program": "our DFT code", "known_error": "In our tests on over 100 crystals, our DFT code's and VASP's mean charges of an element differed by 0.01 e in the median, and by about 0.3 e at most, in perchlorates, where our DFT code's match a calculation with all the electrons."}, "notes": ["Sites are numbered by element in the order of the structure's list, and are given only where an element's atoms differ by 0.05 e or more.", "A Bader charge is not an oxidation state: in a salt it's usually smaller, and in an alloy it also counts how the atoms share the space.", "Our own script averages the atoms' charges, and gives any maximum of the density on a bond between two like atoms of a non-metal or metalloid to those atoms.", "Electrons between the atoms, as in an electride, count as an atom's unless the density has a maximum there.", "The values leave out spin–orbit coupling.", "The remaining notes are on the crystal's structure and ground state.", "r²SCAN+U+rVV10 can choose the wrong magnetic order, or give one to a crystal that really has none."], "caution": "The crystal's structure or ground state is in some doubt; see the notes after the results.", "structure": {"cell": {"a": 11.442, "b": 10.142, "c": 7.063, "beta": 90.89}, "sites": [["Cu", "8f", 0.1689, 0.0326, 0.1728], ["Au", "4e", 0, 0.3797, 0.25], ["Cl", "8f", 0.1261, 0.4543, 0.8508], ["Cl", "8f", 0.1272, 0.2218, 0.3676], ["Cl", "8f", 0.1282, 0.1165, 0.8902]], "relaxed_in": "r²SCAN+U+rVV10 (U = 3 eV on Cu)", "starting_structure": "a calculated one from the Alexandria database"}, "values": {"mean_charges_e": {"Cu": 0.84, "Au": 0.85, "Cl": -0.42}, "charges_of_unlike_sites_e": {"Cl1": -0.37, "Cl2": -0.38, "Cl3": -0.52}, "mean_basin_volumes_Å3": {"Cu": 13.3, "Au": 19.3, "Cl": 26.5}}, "ground_state": {"method": "r²SCAN+U+rVV10", "program": "our DFT code", "energy_above_hull_meV_per_atom": 68, "magnetic_order": "ferromagnetic", "kind_of_order_is_decided_in_this_method": false}, "notes_on_the_results": {"notes": ["The remaining notes are on the crystal's structure and ground state.", "The magnetic order is undecided, since the lowest states are too close to rank with confidence.", "The crystal comes out as a metal with its U, which suits insulators: a U favours moments, and an order of charges or orbitals that would open a gap can be missed."]}, "run_times": {"this_property": ["Our DFT code, r²SCAN+U+rVV10 single point with Bader charges (18 atoms, 256 k-points, spin-polarised): 2.5 min on 16 vCPUs (Intel Xeon)."]}}